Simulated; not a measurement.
{"formula": "MgN2I2", "space_group": "C2/m", "property": "refractive index and optical absorption", "method": {"name": "r²SCAN with spin–orbit coupling, by independent particles, with the shift that would give HSE06's gap without the coupling, and without excitons, local fields or phonons", "program": "dft", "known_error": "In our tests it missed 15 measured gaps of compounds of Tl, Pb or Bi by 0.4 eV on average, mostly too low, and eight refractive indices were 4% too high."}, "notes": ["Each transition is smeared by 0.1 eV, which limits how well an onset is placed.", "Local fields would lower the index and the absorption most for light polarised perpendicular to its layers. In our tests on four layered semiconductors, that index less the one within the layers was 0.2 to 0.6 too high, so a large birefringence may be half the real one, and a small one many times too small or of the wrong sign.", "The onsets rest on HSE06's gap, which is too narrow in such halides, and leave out excitons, which lower a real edge and so take back part of that error. In our tests on five, that gap lay from 1.5 eV under the measured edge of absorption to 0.3 above it.", "The remaining notes are on the crystal's structure and ground state.", "The gap in r²SCAN+rVV10 is typically 20 to 30% too narrow, by our tests.", "With spin–orbit coupling a gap in r²SCAN+rVV10 is usually too narrow, so it needn't be nearer the real one than the gap without."], "structure": {"cell": {"a": 7.175, "b": 4.149, "c": 10.142, "beta": 98}, "sites": [["Mg", "2a", 0, 0, 0], ["N", "4i", 0.0603, 0, 0.4724], ["I", "4i", 0.366, 0, 0.1664]], "relaxed_in": "r²SCAN+rVV10", "starting_structure": "a calculated one from the Alexandria database"}, "values": {"refractive_index_at_long_wavelengths": 1.84, "electronic_permittivity": 3.38, "refractive_index_at_589_nm": 1.88, "refractive_index_at_589_nm_by_polarisation": {"at 21° from c": 1.83, "along b": 1.89, "at 13° from a": 1.93}, "birefringence_at_long_wavelengths": 0.09, "birefringence_at_589_nm": 0.098, "abbe_number": 26, "onset_of_direct_absorption_at_1_per_μm_eV": 4.8, "onset_above_band_gap_eV": 0.58, "onset_of_direct_absorption_at_10_per_μm_eV": 5.49, "direct_absorption_at_589_nm_per_μm": 0, "efficiency_of_an_ideal_solar_cell_0.5_μm_thick_by_direct_absorption_percent": 0.0}, "ground_state": {"method": "r²SCAN+rVV10", "program": "dft", "energy_above_hull_meV_per_atom": 11, "magnetic_order": "none"}, "notes_on_the_results": {"notes": ["Every transition is moved up by 0.43 eV, which without the coupling would make the least direct gap 5.06 eV, as in HSE06. The coupling narrows r²SCAN's least direct gap by 0.34 eV, to 4.29 eV, which the shift makes 4.72 eV. It narrows r²SCAN's band gap by 0.35 eV, and the same change turns the 4.56 eV in HSE06 into 4.21 eV.", "Some polarisation reaches 1 per μm at 4.74 eV, and at 4.98 eV all of them do, a spread of 0.23 eV. The first polarisation lies along b and the last at 13° from c, 90° apart.", "Up to 12 eV, the mean ε₂, smoothed by 0.1 eV, has peaks of 5.3 at 7.0 eV, 9.0 at 8.3 eV and 3.4 at 10.5 eV.", "Without the coupling, by the same functional and shift, absorption would reach 1 per μm at 5.06 eV, which is 0.50 eV above its band gap of 4.56 eV; the spread between polarisations would be 0.28 eV; the index at 589 nm would be 1.88; the Abbe number would be 26.7; a film's efficiency would be 0.0%."]}, "run_times": {"this_property": ["r²SCAN single point, 2 runs (5 atoms): 7 s (72 k-points) and 24 s (243 k-points) on 4 vCPUs (Intel Xeon).", "r²SCAN single point with band energies, 2 runs (5 atoms, 72 k-points): 11 s (bands at 12 k-points) and 22 s (bands at 126 k-points) on 4 vCPUs (Intel Xeon).", "HSE06 single point with band energies (5 atoms, 36 k-points, bands at 4 k-points): 22 s on 16 vCPUs (Intel Xeon).", "r²SCAN+SOC single point with band energies (5 atoms, 72 k-points, with a search for the band edges over many further k-points): 11 s on 16 vCPUs (Intel Xeon).", "r²SCAN+SOC single point with independent-particle optics (5 atoms, 192 k-points, 5,184-point k-mesh for the optics, 108 bands): 8.0 min on 16 vCPUs (Intel Xeon).", "r²SCAN single point with independent-particle optics (5 atoms, 192 k-points, 5,184-point k-mesh for the optics, 54 bands): 54 s on 16 vCPUs (Intel Xeon).", "r²SCAN single point with independent-particle optics (5 atoms, 120 k-points, 60-point k-mesh for the optics, 54 bands, k·p interpolation between the k-points): 44 s on 4 vCPUs (Intel Xeon).", "Together these used 2.6 vCPU-hours."]}}